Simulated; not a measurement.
{"formula": "MoO3", "space_group": "Pna2_1", "property": "band gap's change with temperature", "method": {"name": "the non-adiabatic theory of Allen, Heine and Cardona, with r²SCAN's electrons and harmonic phonons from displaced atoms in a supercell", "program": "VASP 6.6.1, with our DFT code for the Born charges and the electronic permittivity; UPET 0.3.1 for the learned potentials; phonopy 4.13.0 to test the phonons; and our own scripts for the force constants, the longest polar waves and Fröhlich's estimate", "known_error": "In our tests on tetrahedral group IV, III–V and II–VI semiconductors, 12 slopes near 300 K were typically 12% off measurement, mostly too gentle, and 15 zero-point shifts 40% off (most against the values in Miglio et al., arXiv:2011.12765), mostly too large in size, but other crystals may err far more: in LiH the method missed nearly all of the gap's measured fall from 0 to 300 K."}, "notes": ["Each shift, and each change of the cell, is from the static crystal, whose atoms are at rest. A band edge's shift is positive upward in energy. The edges' wave vectors are the ground state's, and a real or warm crystal may order its valleys otherwise. Excitons, spin–orbit coupling and the phonons' anharmonicity are left out.", "The phonons were calculated in one supercell, of 128 atoms and with one wave vector for its electrons, and interpolated to a mesh of 16×16×10, with a correction for longer polar waves.", "A broadening of the levels by 20 meV leaves the polar phonons' part of the slope unsure by about 20%, and usually too steep.", "The interpolation has the atoms' dipoles but not their quadrupoles, which overstates the piezoelectric coupling to sound, and can steepen the gap's fall by a few hundredths of a meV/K.", "Fröhlich's binding, αħω, is what the field of the polar phonons alone would give a carrier at its band edge, and is only for comparison. Its mass is the square of the mean of √m over directions and over the edge's bands, a polar phonon's energy from the edge.", "A band edge's k is in the reciprocal vectors of the cell that is given.", "The remaining notes are on the crystal's structure and ground state.", "The gap in r²SCAN is typically 20 to 30% too narrow, by our tests."], "caution": "Some of these results are doubtful; see the notes after them.", "structure": {"cell": {"a": 5.587, "b": 5.423, "c": 7.164}, "sites": [["Mo", "4a", 0.0834, 0.006, 0], ["O", "4a", 0.0083, 0.9309, 0.2479], ["O", "4a", 0.1987, 0.2867, 0.4594], ["O", "4a", 0.2512, 0.7711, 0.5362]], "relaxed_in": "r²SCAN", "starting_structure": "a calculated one from the Alexandria database"}, "values": {"slope_at_300_K_meV_per_K": null, "zero_point_shift_meV": null, "shift_at_300_K_meV": null, "change_from_0_to_300_K_meV": null, "band_gap_at_300_K_in_r²SCAN_eV": null, "by_vibrations_at_a_fixed_lattice": {"slope_at_300_K_meV_per_K": -0.7, "zero_point_shift_meV": -516, "shift_at_300_K_meV": -650}, "valence_edge_at_a_fixed_lattice": {"at": "Γ", "slope_at_300_K_meV_per_K": 0.59, "zero_point_shift_meV": 310, "shift_at_300_K_meV": 426}, "conduction_edge_at_a_fixed_lattice": {"at": "a point near k = (0.5, 0.5, 0.13)", "slope_at_300_K_meV_per_K": -0.11, "zero_point_shift_meV": -205, "shift_at_300_K_meV": -224}, "frohlich_coupling": {"hole": 4.7, "electron": 1.8}, "frohlich_binding_meV": {"hole": 360, "electron": 131}, "frohlich_mass_m_e": {"hole": 5.1, "electron": 0.69}, "mean_electronic_permittivity": 5.3, "mean_static_permittivity": 41.7, "mean_polar_phonon_meV": 76, "mean_phonon_meV": 51, "rms_displacement_along_one_axis_pm": {"O": {"0 K": 6.1, "300 K": 10.4}, "Mo": {"0 K": 3.3, "300 K": 7.2}}}, "measured": ["Measured on MoO3 (Pnma): electronic permittivity 5.31.", "Measured on MoO3 (Pnma): electronic permittivity 5.7.", "Measured on MoO3 (Pnma): static permittivity 35 (298 K).", "Measured on MoO3 (Pnma): static permittivity 17 (at 1 kHz).", "Measured on MoO3 (Pnma): static permittivity 18 (298 K, at 1-40 kHz)."], "ground_state": {"method": "r²SCAN", "program": "our DFT code", "energy_above_hull_meV_per_atom": 0, "band_gap_eV": 2.19, "magnetic_order": "none"}, "notes_on_the_results": {"notes": ["The crystal distorts, or has imaginary modes at rest or under a slight strain, in the learned potential PET-OMAD, which relaxes the structure in place of DFT.", "The thermal expansion is left out, since in the learned potential PET-MAD, which relaxes the structure in place of DFT, the crystal's phonons, averaged over its pulls and pushes, have an imaginary mode of 48i cm⁻¹.", "It may be unstable, or turn so under a slight strain, but a potential can also invent such a mode.", "Without the expansion there are no totals, and the values at a fixed lattice aren't those of a real crystal.", "Halving that mesh moves the shifts at 0 and 300 K by 22 and 32 meV, and the slope by 0.04 meV/K.", "The conduction edge's shift was taken 0.07 Å⁻¹ from it, at the nearest point that the sums' meshes hold, which makes it less sure.", "In a first supercell, of 64 atoms, a phonon branch came out imaginary or nearly so between the calculated wave vectors, so the run was repeated in one of 128 atoms, whose result this is.", "In the first supercell the gap's shifts at a fixed lattice, at 0 and 300 K, were −507 and −641 meV, with a slope of −0.690 meV/K, and may be far off.", "In VASP's runs for the vibrations, the gap between the wave vectors of the ground state's edges is 2.16 eV before any shift."]}, "run_times": {"this_property": ["Our DFT code, r²SCAN single point (16 atoms, 72 k-points): 9 s on 4 vCPUs (AMD EPYC).", "Our DFT code, r²SCAN DFPT permittivity and Born charges with their ground state (16 atoms, 72 k-points, further k-points of its own for the field's response): 15 s on 16 vCPUs (AMD EPYC).", "The learned potential PET-OMAD, relaxation, and quasi-harmonic phonons in supercells (16-atom unit cell): 2.6 min on 4 vCPUs (Intel Xeon).", "The learned potential PET-MAD, relaxation, and quasi-harmonic phonons in supercells (16-atom unit cell): 3.5 min on 4 vCPUs (Intel Xeon).", "Our DFT code, r²SCAN single point with band energies, 3 runs (16 atoms, 48 k-points): from 12 s (bands at 1 k-point) to 17 s (bands at 14 k-points) on 4 vCPUs (AMD EPYC), summing to 43 s."]}}